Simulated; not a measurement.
{"formula": "Ra2Cu3O4Br2", "space_group": "I4/mmm", "property": "electric field gradients and quadrupole couplings", "method": {"name": "r²SCAN+U (U = 3 eV on Cu)", "program": "dft", "known_error": "In our tests on 74 crystals, none a known magnet or with a U, 83 quadrupole couplings lay typically 10% from the measured ones, but small ones can be far off, and in four salts with nearly degenerate d orbitals Fe's Mössbauer splittings were mostly 1.6 to 3 times too large."}, "notes": ["The gradients are for atoms at rest. Vzz is the tensor's principal value of largest size. A coupling is the size of eQVzz/h, for the isotope's tabulated quadrupole moment Q (Stone, IAEA, INDC(NDS)-0833, 2021). A site's number counts its element's sites in the structure's order.", "We haven't compared a gradient at Ra with measurement, so the known error doesn't cover it.", "The gradients are those of the magnetic state, whose order, uneven filling of the orbitals or slight distortion can give a site a gradient or an asymmetry that the structure's symmetry forbids. Where it makes a site's atoms differ, the largest is given. An NQR line leaves out the hyperfine field of that order, which would split it.", "The values leave out spin–orbit coupling.", "The remaining notes are on the crystal's structure and ground state.", "Nearly all the compounds of Ra from which the hull is built are copies of like elements' compounds, so a missing competing phase is likelier than usual.", "In our tests on ten oxides and oxychlorides of divalent Cu, the gap in r²SCAN with a U missed measured ones by 0.4 eV on average, and was from 1.0 too narrow to 0.4 too wide.", "r²SCAN+U can choose the wrong magnetic order, or give one to a crystal that really has none."], "caution": "The crystal's structure or ground state is in some doubt; see the notes after the results.", "values": {"sites": {"Ra": {"Vzz_1e21_V_per_m2": -15.5, "asymmetry": 0.0}, "Cu1": {"Vzz_1e21_V_per_m2": -5.67, "asymmetry": 0.0, "Vzz_axis": "along c", "isotope": "63Cu", "quadrupole_coupling_size_MHz": 30.2, "highest_NQR_line_MHz": 15.1}, "Cu2": {"Vzz_1e21_V_per_m2": -6.74, "asymmetry": 0.0, "Vzz_axis": "along c", "isotope": "63Cu", "quadrupole_coupling_size_MHz": 35.8, "highest_NQR_line_MHz": 17.9}, "O": {"Vzz_1e21_V_per_m2": 8.96, "asymmetry": 0.52, "isotope": "17O", "quadrupole_coupling_size_MHz": 5.55, "highest_NQR_line_MHz": 1.59}, "Br": {"Vzz_1e21_V_per_m2": 5.71, "asymmetry": 0.0, "isotope": "79Br", "quadrupole_coupling_size_MHz": 42.6, "highest_NQR_line_MHz": 21.3}}}, "structure": {"cell": {"a": 5.553, "c": 15.761}, "sites": [["Ra", "4e", 0, 0, 0.3708], ["Cu", "2a", 0, 0, 0], ["Cu", "4c", 0, 0.5, 0], ["O", "8h", 0.2464, 0.2464, 0], ["Br", "4d", 0, 0.5, 0.25]], "relaxed_in": "r²SCAN+U (U = 3 eV on Cu)", "starting_structure": "a guess, made by putting other elements into another crystal's structure, with its cell estimated from like compounds, by learned potentials and a fit to DFT's volumes"}, "ground_state": {"method": "r²SCAN+U", "program": "dft", "energy_above_hull_meV_per_atom": 0, "magnetic_order": "ferrimagnetic", "kind_of_order_is_decided_in_this_method": false}, "notes_on_the_results": {"notes": ["By Löwdin's projections, Cu1's d orbitals hold 9.30 electrons, and dxy + dx²−y² − (dxz + dyz)/2 − dz² is −0.59, with z along the axis of Vzz; Cu2's d orbitals hold 9.32 electrons, and dxy + dx²−y² − (dxz + dyz)/2 − dz² is −0.56, with z along the axis of Vzz. These counts move charge from anions to cations, so they compare only between sites with like neighbours, and to about 0.03 electron. A positive imbalance makes Vzz more positive, but uneven p orbitals, which aren't counted, often outweigh it.", "The remaining notes are on the crystal's structure and ground state.", "The magnetic order is undecided, since most of the net moment is that of Cu spins, alone or in chains or layers, on which the other spins' couplings largely cancel, and no order was obtained that differs only in that these alternate.", "The electrons with a U may settle in several states, and this is the lowest that a search found in this cell."]}, "run_times": {"this_property": ["r²SCAN+U single point with electric field gradients (11 atoms, 147 k-points, spin-polarised): 80 s on 4 vCPUs (Intel Xeon).", "r²SCAN+U single point (11 atoms, 147 k-points, spin-polarised): 95 s on 4 vCPUs (Intel Xeon).", "Together these used 12 vCPU-minutes."]}}